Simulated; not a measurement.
{"material": "amorphous Si₂₃Ge₁₄Se₆₃", "nominal_atomic_percent": {"Ge": 14.0, "Se": 63.0, "Si": 23.0}, "how_its_cells_were_made": "A learned potential (a NEP) cooled 6 melts of about 100 atoms (starting temperature 1200 K) at 0.7 K/ps, under 0.3 GPa, and another, PET-MAD, annealed them. VASP, in r²SCAN+rVV10 without spin, then relaxed each glass's atoms and volume at 0 K. The melts were cooled under a load, which was chosen to bring six trial glasses near their measured densities. So fast a quench leaves more disorder than a real glass has, and the composition may really crystallise or unmix.", "cell": "Number 5 of 6. One cell's values scatter about the glass's.", "atoms_in_the_cell": {"Ge": 14, "Se": 63, "Si": 23}, "structure": {"method": "A learned potential's quench, last relaxed in r²SCAN+rVV10 by our DFT code.", "cubic_cell_side_angstrom": 14.53, "positions_angstrom": {"Ge": [[11.32, 3.23, 2.55], [7.72, 10.27, 12.84], [3.68, 9.07, 4.55], [3.31, 10.11, 7.72], [4.09, 11.61, 10.45], [9.97, 9.06, 5.48], [6.41, 8.76, 6.21], [11.78, 1.06, 1.18], [14.49, 13.72, 13.68], [11.95, 7.34, 8.08], [0.05, 10.18, 2.33], [1.06, 12.77, 8.77], [8.62, 7.59, 8.44], [1.97, 0.78, 1.9]], "Se": [[1.95, 11.78, 6.35], [10.42, 9.41, 7.95], [10.57, 0.67, 12.6], [13.5, 11.49, 8.29], [11.75, 7.03, 5.36], [7.11, 0.25, 7.63], [7.07, 0.94, 3.93], [9.81, 7.09, 0.78], [12.72, 4.87, 1.32], [14.32, 7.77, 2.8], [0.28, 5.55, 10.09], [1.08, 1.96, 9.51], [4.79, 12.64, 0.72], [5.85, 9.81, 11.17], [4.75, 12.54, 4.43], [9.47, 0.18, 1.22], [9.26, 4.29, 3.32], [8.29, 7.2, 5.87], [6.46, 5.69, 1.47], [7.61, 11.04, 6.23], [7.24, 9.37, 0.44], [9.46, 3.84, 14.14], [6.22, 3.96, 8.72], [1.41, 11.61, 13.63], [8.06, 11.96, 2.56], [4.12, 7.81, 14.11], [1.97, 10.66, 10.03], [0.52, 8.34, 6.54], [0.71, 0.85, 5.47], [14.09, 13.51, 11.2], [2.55, 4.13, 12.39], [11.5, 11.95, 13.47], [5.62, 4.29, 4.77], [9.9, 12.99, 9.95], [12.07, 1.45, 9.07], [11.89, 5.85, 12.28], [6.86, 6.59, 12.28], [4.22, 13.54, 11.77], [10.2, 5.79, 8.76], [13.19, 10.65, 4.67], [3.36, 6.97, 3.33], [3.72, 1.97, 6.9], [12.91, 9.15, 11.0], [12.71, 14.19, 3.05], [2.3, 0.65, 14.01], [1.67, 4.27, 4.56], [13.65, 2.55, 12.38], [4.96, 11.94, 8.36], [9.17, 2.89, 6.57], [0.24, 2.35, 1.89], [3.67, 5.9, 7.14], [3.46, 7.25, 10.42], [9.5, 9.28, 11.62], [10.0, 14.02, 5.14], [0.9, 7.4, 13.34], [12.41, 8.84, 14.45], [12.51, 3.15, 4.66], [8.62, 2.23, 10.38], [1.43, 13.14, 2.67], [6.08, 9.12, 3.62], [3.8, 1.56, 3.15], [7.84, 12.6, 13.14], [2.69, 10.01, 2.41]], "Si": [[13.51, 8.3, 4.81], [3.49, 12.16, 2.55], [8.7, 5.18, 1.32], [4.88, 3.96, 6.9], [10.31, 0.7, 10.33], [3.61, 5.42, 4.9], [6.67, 11.26, 4.2], [8.34, 0.88, 5.8], [4.95, 7.8, 12.02], [8.73, 14.06, 3.23], [6.36, 7.3, 14.41], [13.77, 1.48, 3.81], [0.75, 3.53, 11.11], [13.76, 1.12, 10.59], [11.11, 5.43, 14.39], [3.14, 13.03, 13.73], [9.91, 13.05, 12.23], [7.78, 2.32, 8.28], [0.04, 10.58, 6.55], [11.47, 9.87, 12.63], [13.25, 7.63, 12.7], [1.82, 6.16, 11.64], [2.48, 2.21, 4.98]]}}, "density": {"method": "The volume that VASP's r²SCAN+rVV10 gave after the learned potential's quench.", "known_error": "It was about 4% under the measured density in 32 chalcogenide glasses and films.", "g_per_cm3": 3.59}, "thermal_conductivity": {"method": "Calculated by the harmonic theory of Allen and Feldman, in r²SCAN+rVV10 without spin, by our plane-wave PAW DFT code. That relaxed the cell's atoms again at its volume, to 0.003 eV/Å, and found its force constants by perturbation theory, at 300 eV and Γ. They were interpolated to 4×4×4 wavevectors, with the long-ranged forces of the Born charges. A mode's diffusivity sums its couplings to the others by the heat flux, and we gave that sum's delta function a Gaussian's standard deviation of 0.48 meV, which is four spacings of the lower half of the modes. The modes have Bose–Einstein statistics, and the structure is frozen at every temperature. Anharmonicity, the long free paths of sound waves, any electrons' heat and a film's interfaces are left out.", "known_error": "It usually reads low, and it failed its check on changes. For about 35 chalcogenide glasses and films at room temperature, it gave a median of about 0.75 of the measured value, and 0.6 to 1.15 for eight in ten. Most bulk selenides read about 0.7, as did Ge₂Sb₂Te₅, the best-measured film, while one laboratory's films and two Te-rich glasses mostly read high. It followed the changes among bulk Ge–Ga–Se glasses, but among like tellurides it did worse than assuming none. Other temperatures are unchecked, and many such glasses soften or crystallise below 600 K.", "at_300_k_w_per_m_k": 0.15, "along_x_y_and_z_at_300_k_w_per_m_k": [0.18, 0.156, 0.113], "by_temperature_w_per_m_k": {"100 K": 0.124, "150 K": 0.136, "200 K": 0.143, "250 K": 0.147, "300 K": 0.15, "400 K": 0.153, "500 K": 0.154, "600 K": 0.155}}, "dielectric_response": {"method": "Perturbation theory in r²SCAN+rVV10 by our DFT code, on one shifted k-point, with the ions' part from the harmonic modes at Γ. One soft mode can dominate that part in a cell.", "known_error": "These weren't checked against measurements, and defect levels in a quenched cell's gap can inflate them. In 99 chalcogenide cells the electronic constant was a median 6% above that of a method in VASP, and the static one 9%.", "electronic_dielectric_constant": 5.37, "static_dielectric_constant": 7.9, "mean_born_charges_e": {"Ge": 1.96, "Se": -1.25, "Si": 2.24}}, "run_times": ["r²SCAN+rVV10 relaxation, perturbation theory with a field and Allen–Feldman sums in our DFT code (100 atoms): 831 s on 16 vCPUs (AMD EPYC)."]}